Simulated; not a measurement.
{"formula": "ScNi2Zn4", "space_group": "I4/mmm", "property": "plasma frequency and Fermi velocity", "method": {"name": "r²SCAN", "program": "The DFT code and BoltzTraP2 26.3.1", "known_error": "In our tests on 28 metals, its plasma frequencies missed the measured ones by 13% in the median and were mostly too high, most of all in the magnets Fe and FeSn, at 1.7 and 2.6 times the measured."}, "notes": ["BoltzTraP2 interpolated the bands from 244 irreducible k-points. The sums over the Fermi surface are at 300 K, without spin–orbit coupling. The plasma frequency is Drude's, unscreened. All electrons are taken to have one mean free path λ, which isn't calculated. Correlations that make electrons heavier are left out."], "values": {"plasma_frequency_eV": 4.34, "rms_fermi_velocity_1e5_m_per_s": 4.74, "resistivity_times_mean_free_path_1e-16_ohm_m2": 13.3, "lowest_plasma_frequency_eV": 3.7, "highest_plasma_frequency_eV": 4.63, "resistivity_times_mean_free_path_along_best_axis_1e-16_ohm_m2": 12.1, "resistivity_times_mean_free_path_along_worst_axis_1e-16_ohm_m2": 16.5}, "structure": {"cell": {"a": 6.238, "c": 4.908}, "sites": [["Sc", "2a", 0, 0, 0], ["Ni", "4d", 0, 0.5, 0.25], ["Zn", "8h", 0.3041, 0.3041, 0]], "relaxed_in": "r²SCAN", "starting_structure": "a calculated one from the Alexandria database"}, "ground_state": {"method": "r²SCAN", "program": "dft", "energy_above_hull_meV_per_atom": 51, "magnetic_order": "none"}, "notes_on_the_results": {"notes": ["The plasma frequency is 4.63 eV in the ab plane and 3.70 along c, with a root mean square of 4.34. On their own k-mesh, these sums have 0.44 states per eV and atom at the Fermi level.", "The resistivity times λ is 12.1 × 10⁻¹⁶ Ω m² in the ab plane and 16.5 along c, with a harmonic mean of 13.3."]}, "run_times": {"this_property": ["r²SCAN single point with band energies, 2 runs (7 atoms, 8×8×8 k-mesh): 12 s (bands at 84 k-points) and 16 s (bands at 244 k-points) on 4 vCPUs (AMD EPYC).", "r²SCAN single point with band energies (7 atoms, 8×8×8 k-mesh, bands at 320 k-points): 9 s on 16 vCPUs (AMD EPYC).", "BoltzTraP2, band interpolation and Boltzmann transport, 2 runs (7 atoms): 5 s (4 bands, 84 irreducible k-points) and 6 s (5 bands, 244 irreducible k-points) on 4 vCPUs (AMD EPYC).", "Together these used 5.0 vCPU-minutes."]}}